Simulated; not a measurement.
{"step": "CCHCHC(CH)CHC* → CCHCHCCHC* + CH*", "face": "Ru(0001)", "about": "Part of a network of reactions for the thermal atomic layer deposition of Ru on itself. The slab was cut from the crystal at rev-vdW-DF2's lattice (a = 2.711, c = 4.276 Å), and is 6.4 Å thick, with its lowest 50% of atoms held. In rev-vdW-DF2's tests of this slab with Cl, CO and an adatom, a finer k-mesh than the energies' moved an energy of adsorption by up to 0.01 eV (0.5%), a wider cell (where the site was the same) by 0.01 eV (0.6%), and more held layers by 0.07 eV (3.3%), where the percentages are of those energies' mean size.", "method": "Plane-wave PAW DFT in our DFT code. rev-vdW-DF2 made the structures and vibrations, from starts that learned potentials proposed, and r²SCAN+rVV10, optB88-vdW and RPBE are single points on those structures. optB88-vdW is close kin to rev-vdW-DF2, so their agreement shows little, and RPBE has no dispersion, so it binds large fragments too weakly. A star marks what is adsorbed. Each fragment is alone in its cell on a clean face, where a film that grows is crowded and rough. Energies are electronic, with no zero-point energy unless they say so. The slab is Ru64, with its lowest 32 atoms held, in a cell of 1.02 nm² by 25 Å, with a dipole correction. Its k-mesh is 2×2 shifted for structures and 3×3 shifted for energies, which are extrapolated from a Gaussian smearing of 0.2 eV. Each energy had a search for lower electronic states. rev-vdW-DF2's also tested for a magnet, and the other methods have spin only where it found one. Wavenumbers are with the slab held still, so by the reduced mass the stretch of a bond to one of its atoms is too low, by up to about half where that atom is much the lighter. Reactants and products are each at their lowest found, and apart, from runs that aren't among those timed here. Atoms count as bonded within 1.22 times the sum of their covalent radii plus 0.1 Å, and hollows of different stacking aren't told apart.", "search": "The learned potential PET-MAD began 18 scans and 40 guesses with the bonds half made, and refined the lowest, which it also tried at 24 other places. Another learned potential climbed from 32 copies of the lowest tops. DFT tried 1 of the lowest paths, and a lower one may exist. Moves between sites and conformers are taken to be faster than the step. One calculator jumped between all these structures, which is the likely cause of any warning on its trajectory's energy.", "known_errors": ["Against 15 barriers of small molecules on Ru, Rh, Ir and NiAl, derived from measurements (three are those of functionals that match molecular beams, one of them RPBE), the mean absolute error was 0.41 eV (46% of the mean size) in rev-vdW-DF2, 0.50 (55%) in r²SCAN+rVV10, 0.35 (39%) in optB88-vdW and 0.16 (18%) in RPBE. On average rev-vdW-DF2 put the 7 from the gas 0.56 eV (77%) too low, the 5 splittings on the surface 0.29 eV (31%) too low and the 3 recombinations 0.28 eV (22%) too high. In rev-vdW-DF2, 29 differences between them of over 0.2 eV (0.87 on average) were 58% off, and 86% had the right sign. So rev-vdW-DF2 missed our pass mark (0.2 eV and 25%, with differences under 50% off and 85% right in sign). RPBE met it. Trends between faces are barely tested. No measured case had a halogen, a precursor or a large ligand, or was on Mo or a silicide.", "A random 162 steps were searched again on PET-MAD alone, about three times as hard and from another seed. In rev-vdW-DF2 its top was over 0.1 eV lower (about 14% of a typical barrier) in 24, and that much higher in 11. Only 10 of the lower ones were converged saddles that lead to the products, and those were at most 0.5 eV lower.", "As a test of the program alone, VASP made r²SCAN+rVV10 single points on the same structures for 1099 steps of smaller fragments without spin. Its barriers differed from our DFT code's by a mean 0.004 eV (0.6% of their mean size), and by at most 0.03."], "outcome": "The top is a saddle that was converged on DFT's forces, with a negative curvature along its mode. DFT relaxations from its two sides gave the structures before and after it. Those could stop at 0.05 eV/Å, so either may be a shelf and no true minimum.", "top_above_the_reactants_eV": {"rev-vdW-DF2": 0.61, "r²SCAN+rVV10": 0.71, "optB88-vdW": 0.52, "RPBE": 0.42, "range": "0.29 eV, 51% of their mean size (0.19 eV without RPBE)"}, "reaction_energy_eV": {"rev-vdW-DF2": -0.44, "r²SCAN+rVV10": -0.51, "optB88-vdW": -0.47, "RPBE": -0.5, "range": "0.07 eV, 15% of their mean size (0.07 eV without RPBE)", "signs": "agree"}, "rates": {"about": "By transition-state theory, at kT/h over the highest in free energy of the top and the two sides, with no tunnelling, diffusion or count of equivalent paths. Where two fragments meet, a constant is per site, and is to be multiplied by both coverages. The adsorbate's atoms vibrate harmonically on a rigid slab, with imaginary modes and those under 50 cm⁻¹ raised to that, which understates the entropy of what is loosely bound.", "°C": [200, 300, 400], "forward": {"rev-vdW-DF2_zero_point_change_to_the_top_eV": -0.03, "rev-vdW-DF2_prefactor_over_the_top_at_300_°C_per_s": "1.7e+13", "log10_rate_constant_per_s": {"rev-vdW-DF2": [7.0, 8.1, 9.0], "r²SCAN+rVV10": [5.9, 7.2, 8.2], "optB88-vdW": [8.0, 8.9, 9.6], "RPBE": [9.0, 9.8, 10.4], "range": [3.1, 2.6, 2.2], "range_without_RPBE": [2.1, 1.7, 1.4]}}, "backward": {"rev-vdW-DF2_zero_point_change_to_the_top_eV": 0.02, "rev-vdW-DF2_prefactor_over_the_top_at_300_°C_per_s": "9.3e+12", "log10_rate_constant_per_s": {"rev-vdW-DF2": [1.5, 3.5, 5.0], "r²SCAN+rVV10": [-0.2, 2.1, 3.7], "optB88-vdW": [2.3, 4.1, 5.5], "RPBE": [2.9, 4.7, 5.9], "range": [3.1, 2.6, 2.2], "range_without_RPBE": [2.5, 2.0, 1.8]}}}, "in_rev-vdW-DF2": {"apart": {"CCHCHC(CH)CHC*": "C to 3 Ru (×3); C to 1 Ru (×4)", "CH*": "C to 3 Ru", "CCHCHCCHC*": "C to 3 Ru (×2); C to 1 Ru (×3); C to 2 Ru"}, "along_the_path": {"before": {"eV_against_the_top_on_the_structures_mesh": -0.6, "parting_C6–C7_Å": 1.47, "bonded": "C to 3 Ru (×3); C to 1 Ru (×2)"}, "top": {"eV_against_the_top_on_the_structures_mesh": 0.0, "parting_C6–C7_Å": 1.93, "bonded": "C to 3 Ru (×3); C to 1 Ru (×2)"}, "after": {"eV_against_the_top_on_the_structures_mesh": -0.67, "parting_C6–C7_Å": 2.66, "bonded": "C to 3 Ru (×4); C to 1 Ru (×3)"}}, "at_the_top": {"bonds_to_the_slab_Å": {"C1–Ru(s)": [2.01, 2.02, 2.06], "C6–Ru(s)": [2.11], "C7–Ru(s)": [2.0, 2.07, 2.08], "C9–Ru(s)": [2.27], "C11–Ru(s)": [2.0, 2.02, 2.08]}, "own_bonds_Å": {"C1–C2": 1.43, "C2–C4": 1.38, "C4–C6": 1.43, "C6–C7": 1.93, "C6–C9": 1.45, "C9–C11": 1.44}, "bader_charge_e": -1.43, "bader_charges_e": {"C1": -0.49, "C2": -0.01, "C4": -0.01, "C6": -0.13, "C7": -0.48, "C9": -0.08, "C11": -0.48}, "work_function_eV": {"clean": 5.3, "with_it": 4.56}, "d_band_centre_of_the_bonded_atoms_when_clean_eV": -1.46, "largest_move_of_a_slab_atom_Å": 0.18, "wavenumbers_cm-1": "379i 145 228 272 345 368 396 419 450 459 492 508 531 583 617 634 723 754 803 874 881 1010 1093 1115 1125 1179 1280 1379 1409 2978 3026 3051 3075", "structure_Å": "C1 0.00 0.00 1.33; C2 0.29 0.21 2.72; H3 0.36 -0.63 3.41; C4 0.52 1.52 3.10; H5 0.82 1.79 4.11; C6 0.29 2.51 2.10; C7 -1.50 2.56 1.40; H8 -1.92 2.47 2.41; C9 0.66 3.91 2.17; H10 1.32 4.27 2.97; C11 -0.04 4.82 1.30; Ru(s) -1.43 -0.71 0.09; Ru(s) 1.39 -0.69 0.06; Ru(s) -0.04 1.71 0.18; Ru(s) -2.82 1.68 0.07; Ru(s) -1.46 4.06 0.08; Ru(s) 1.38 4.00 0.03; Ru(s) -0.03 6.43 0.11"}}, "run_times": ["a search for a fragment's poses with the learned potential PET-MAD (75 atoms): 227 s on 16 vCPUs (AMD EPYC).", "a search for a step's saddles with the learned potential PET-MAD (75 atoms): 609 s on 16 vCPUs (AMD EPYC).", "rev-vdW-DF2 search for a saddle and its ends in our DFT code, with the learned potential PET-MAD choosing the steps (75 atoms): 283 s on 16 vCPUs (AMD EPYC).", "rev-vdW-DF2 relaxation of a slab in our DFT code (64 atoms): 29 s on 16 vCPUs (AMD EPYC).", "rev-vdW-DF2 single point on a slab in our DFT code, with a search for lower electronic states, 3 runs (64 to 75 atoms): 18 to 319 s each on 16 vCPUs (AMD EPYC).", "r²SCAN+rVV10 single point on a slab in our DFT code, with a search for lower electronic states, 2 runs (64 to 75 atoms): 115 to 137 s each on 16 vCPUs (AMD EPYC).", "optB88-vdW single point on a slab in our DFT code, with a search for lower electronic states, 2 runs (64 to 75 atoms): 35 to 50 s each on 16 vCPUs (AMD EPYC).", "RPBE single point on a slab in our DFT code, with a search for lower electronic states, 2 runs (64 to 75 atoms): 31 to 47 s each on 16 vCPUs (AMD EPYC).", "searches for saddles and their ends with a learned potential, and not DFT (75 atoms): 20 s on one shared H100.", "rev-vdW-DF2 force constants of an adsorbate by finite differences in our DFT code, 2 runs (75 atoms): 382 to 411 s each on 16 vCPUs (AMD EPYC)."]}